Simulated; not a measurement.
{"formula": "ZnBrCl", "space_group": "Cmc2_1", "property": "band gap", "method": {"name": "HSE06, without phonons or spin–orbit coupling, but for the values that name the coupling", "program": "dft"}, "caution": "The crystal's structure or ground state is in some doubt; see the notes after the results.", "structure": {"cell": {"a": 3.799, "b": 14.232, "c": 5.986}, "sites": [["Zn", "4a", 0, 0.0815, 0], ["Br", "4a", 0, 0.3278, 0.3805], ["Cl", "4a", 0, 0.0697, 0.3811]], "relaxed_in": "r²SCAN+rVV10", "starting_structure": "a calculated one from the Alexandria database"}, "values": {"band_gap_eV": 4.97, "gap_type": "direct", "valence_top_at": "Γ", "conduction_bottom_at": "Γ", "least_direct_gap_eV": 4.97, "band_gap_with_spin_orbit_eV": 4.88}, "ground_state": {"method": "r²SCAN+rVV10", "program": "dft", "energy_above_hull_meV_per_atom": 3, "band_gap_eV": 4.13, "magnetic_order": "none"}, "notes_on_the_results": {"notes": ["The gap with spin–orbit coupling is HSE06's, less the 0.09 eV that the coupling takes from the gap in r²SCAN on this structure.", "The remaining notes are on the crystal's structure and ground state.", "The crystal's relaxation began in space group P2_1 with 6 atoms in the primitive cell, and ended within 0.03 Å of the higher symmetry of space group Cmc2_1.", "Learned potentials relaxed some other structures of this formula and put them higher, and DFT didn't calculate them, so one may still be lower."], "on_the_method": {"known_error": "In our tests on ten ionic halides to which it gave 4 to 6 eV, HSE06 was 1.1 to 2.6 eV narrower than the measured band gap."}}, "run_times": {"this_property": ["HSE06 single point with band energies (6 atoms, 36 k-points, bands at 6 k-points): 9 s on 16 vCPUs (AMD EPYC).", "r²SCAN single point, 2 runs (6 atoms): 6 s (60 k-points) and 15 s (240 k-points) on 4 vCPUs (AMD EPYC).", "r²SCAN single point with band energies, 2 runs (6 atoms, 60 k-points): 7 s (bands at 5 k-points) and 18 s (bands at 138 k-points) on 4 vCPUs (AMD EPYC).", "r²SCAN+SOC single point with band energies (6 atoms, 60 k-points, with a search for the band edges over many further k-points): 14 s on 16 vCPUs (AMD EPYC).", "Together these used 9.2 vCPU-minutes.", "Of these, the runs added for a study of the band edges with spin–orbit coupling (methods run: r²SCAN, r²SCAN+SOC) used 6.8 vCPU-minutes.", "A calculation may also rest on runs that weren't added for it."]}}